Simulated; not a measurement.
{"material": "amorphous Bi₆₆Nb₃₄ oxide", "nominal_atomic_percent": {"Bi": 23.24, "Nb": 11.97, "O": 64.79}, "how_its_cells_were_made": "The learned potential PET-MAD-S 1.6 cooled 6 melts of about 100 atoms (starting temperature 3900 to 4400 K) at 85 to 97 K/ps, with its pressure corrected to DFT's, to 45% of their starting temperature, and then to 300 K in a few ps. VASP, in r²SCAN+rVV10 without spin, then relaxed each glass's atoms and volume at 0 K. Springs kept the hot anions from pairing. So fast a quench leaves more disorder than a real glass has, and the composition may really crystallise or unmix.", "cell": "Number 1 of 6. One cell's values scatter about the glass's.", "atoms_in_the_cell": {"Bi": 24, "Nb": 12, "O": 66}, "structure": {"method": "A learned potential's quench, last relaxed in r²SCAN+rVV10 by our DFT code.", "cubic_cell_side_angstrom": 11.892, "positions_angstrom": {"Bi": [[8.94, 0.46, 1.5], [3.98, 6.41, 6.36], [4.47, 2.1, 7.43], [11.37, 2.43, 2.9], [1.59, 0.32, 0.97], [7.02, 9.27, 2.21], [3.62, 9.51, 3.71], [6.88, 2.74, 10.93], [7.5, 2.72, 4.91], [1.57, 6.21, 3.23], [5.07, 0.86, 2.49], [4.58, 5.02, 9.44], [5.38, 11.36, 11.35], [10.51, 1.98, 10.48], [1.94, 0.51, 4.94], [11.72, 9.53, 2.56], [2.69, 8.61, 0.03], [7.36, 0.36, 8.05], [11.35, 10.93, 8.62], [7.27, 6.54, 11.81], [0.15, 5.03, 6.14], [9.88, 6.73, 3.81], [9.47, 8.19, 6.95], [11.5, 6.11, 0.24]], "Nb": [[8.9, 4.23, 1.7], [7.01, 6.92, 8.67], [2.88, 3.7, 1.0], [10.83, 1.91, 6.64], [6.58, 9.39, 5.91], [4.75, 6.7, 2.26], [0.85, 8.92, 5.72], [8.59, 9.58, 10.65], [9.25, 4.58, 8.69], [9.28, 11.7, 5.0], [3.97, 10.34, 7.52], [4.03, 3.66, 4.18]], "O": [[9.17, 6.08, 0.92], [8.64, 1.74, 11.67], [3.84, 4.22, 11.44], [1.83, 2.29, 0.27], [3.66, 11.75, 1.08], [4.16, 7.11, 3.95], [3.65, 11.67, 3.94], [7.27, 4.0, 0.78], [3.52, 2.49, 2.36], [9.75, 9.53, 9.05], [10.06, 0.03, 9.98], [6.59, 6.7, 2.17], [7.82, 0.69, 4.2], [9.69, 10.65, 3.56], [5.82, 6.05, 7.52], [0.92, 7.72, 11.48], [11.48, 7.25, 2.09], [7.18, 8.57, 7.86], [7.14, 8.71, 0.14], [0.29, 2.87, 5.7], [8.3, 7.64, 10.16], [3.45, 0.29, 7.26], [5.86, 10.88, 7.25], [4.78, 8.73, 6.48], [5.78, 2.85, 3.64], [8.93, 1.55, 6.45], [9.02, 2.39, 2.57], [7.33, 10.92, 10.26], [11.3, 8.53, 4.4], [5.69, 1.26, 9.12], [8.71, 6.31, 7.79], [10.7, 1.14, 4.61], [2.37, 4.66, 4.49], [10.62, 3.89, 1.04], [1.42, 4.86, 1.41], [3.74, 9.96, 9.22], [4.9, 8.82, 2.04], [10.4, 6.48, 5.89], [10.21, 3.86, 7.07], [11.7, 8.89, 7.23], [7.72, 8.07, 5.29], [9.55, 9.99, 0.22], [4.92, 4.53, 5.55], [7.54, 5.04, 9.58], [5.53, 6.85, 10.01], [11.65, 5.32, 4.01], [2.04, 9.13, 2.03], [8.21, 10.57, 6.19], [3.44, 2.2, 5.21], [4.06, 4.88, 2.41], [1.27, 1.01, 2.93], [11.58, 1.62, 8.31], [2.34, 9.88, 6.52], [3.64, 6.88, 0.73], [6.48, 11.1, 1.31], [6.3, 1.74, 6.51], [11.02, 0.94, 1.34], [1.11, 10.31, 4.27], [10.56, 5.0, 9.79], [5.69, 1.44, 0.21], [10.76, 11.63, 6.65], [1.63, 7.27, 5.48], [3.07, 5.76, 8.27], [8.85, 4.8, 3.47], [5.92, 10.01, 4.29], [8.89, 2.74, 9.22]]}}, "density": {"method": "The volume that VASP's r²SCAN+rVV10 gave after the learned potential's quench.", "known_error": "It was 4% from the measured density (root mean square) in 45 oxide glasses and dense films.", "g_per_cm3": 7.1}, "thermal_conductivity": {"method": "Calculated by the harmonic theory of Allen and Feldman, in r²SCAN+rVV10 without spin, by our plane-wave PAW DFT code. That relaxed the cell's atoms again at its volume, to 0.003 eV/Å, and found its force constants by perturbation theory, at 500 eV and Γ. They were interpolated to 4×4×4 wavevectors, with the long-ranged forces of the Born charges. A mode's diffusivity sums its couplings to the others by the heat flux, and we gave that sum's delta function a Gaussian's standard deviation of 0.84 meV, which is four spacings of the lower half of the modes. The modes have Bose–Einstein statistics, and the structure is frozen at every temperature. Anharmonicity, the long free paths of sound waves, any electrons' heat and a film's interfaces are left out.", "known_error": "It usually reads low, and it failed its check on films. For about 55 bulk oxide glasses at room temperature, it gave a median 0.8 of the measured value, and 0.65 to 1.1 for eight in ten. About a quarter of those were measured as diffusivities, which we multiplied by our own heat capacities. For 19 oxide and nitride films the median was 0.8 too, but that range was 0.5 to 1.6, and it predicted the changes between one laboratory's films no better than assuming none. In–Zn and In–Ga–Zn oxides read 0.45 to 0.75, and no oxide of Hf or Zr could be checked. Other temperatures are nearly unchecked, and the cold values can be much lower still, as Si₃N₄'s was at 100 K.", "cautions": ["Some of these results are doubtful; see the notes after them."], "at_300_k_w_per_m_k": 0.53, "along_x_y_and_z_at_300_k_w_per_m_k": [0.498, 0.588, 0.505], "by_temperature_w_per_m_k": {"100 K": 0.286, "150 K": 0.378, "200 K": 0.446, "250 K": 0.495, "300 K": 0.53, "400 K": 0.575, "500 K": 0.599, "600 K": 0.614}, "notes_on_the_results": {"cautions": ["In this cell, some interpolated modes away from Γ are imaginary, and are left out."]}}, "dielectric_response": {"method": "Perturbation theory in r²SCAN+rVV10 by our DFT code, on a shifted 2×2×2 mesh, with the ions' part from the harmonic modes at Γ. One soft mode can dominate that part in a cell.", "known_error": "These weren't themselves checked against measurements. In 356 oxide cells both constants were a median 2% above those of a method in VASP, whose static constant erred by about 25% against measured oxides. That one was 1.6 to 1.8 times too high for five of nine films with much La or Zr, and only 0.4 to 0.6 of the four highest measured constants, those of Nb₂O₅, SrTa₂O₆, LaLuO₃ and a bismuth borate.", "electronic_dielectric_constant": 4.89, "static_dielectric_constant": 30.6, "mean_born_charges_e": {"Bi": 4.19, "Nb": 5.62, "O": -2.54}}, "run_times": ["r²SCAN+rVV10 relaxation, perturbation theory with a field and Allen–Feldman sums in our DFT code (102 atoms): 893 s on 16 vCPUs (AMD EPYC)."]}